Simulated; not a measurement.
{"formula": "Sr3TcO6", "space_group": "P2_1/c", "property": "Bader charges", "method": {"name": "r²SCAN, with Bader's analysis of the density", "program": "our DFT code", "known_error": "In our tests on over 100 crystals, our DFT code's and VASP's mean charges of an element differed by 0.01 e in the median, and by about 0.3 e at most, in perchlorates, where our DFT code's match a calculation with all the electrons."}, "notes": ["Sites are numbered by element in the order of the structure's list, and are given only where an element's atoms differ by 0.05 e or more.", "A Bader charge is not an oxidation state: in a salt it's usually smaller, and in an alloy it also counts how the atoms share the space.", "Our own script averages the atoms' charges, and gives any maximum of the density on a bond between two like atoms of a non-metal or metalloid to those atoms.", "Electrons between the atoms, as in an electride, count as an atom's unless the density has a maximum there.", "The remaining notes are on the crystal's structure and ground state.", "Without a U, r²SCAN can turn an insulating oxide or halide with moments into a metal.", "r²SCAN can give a metal moments that are too large, or that the real one lacks, and can choose the wrong order."], "caution": "The crystal's structure or ground state is in some doubt; see the notes after the results.", "structure": {"cell": {"a": 5.767, "b": 6.055, "c": 10.107, "beta": 124.24}, "sites": [["Sr", "2a", 0, 0, 0], ["Sr", "4e", 0.2597, 0.0541, 0.7475], ["Tc", "2d", 0.5, 0, 0.5], ["O", "4e", 0.183, 0.0452, 0.2812], ["O", "4e", 0.2729, 0.6681, 0.041], ["O", "4e", 0.3959, 0.2331, 0.0627]], "relaxed_in": "r²SCAN", "starting_structure": "a calculated one from the Open Quantum Materials Database"}, "values": {"mean_charges_e": {"Sr": 1.61, "Tc": 2.57, "O": -1.23}, "charges_of_unlike_sites_e": {"O1": -1.25, "O2": -1.19, "O3": -1.25}, "mean_basin_volumes_Å3": {"Sr": 16.5, "Tc": 8.9, "O": 14.6}}, "ground_state": {"method": "r²SCAN", "program": "our DFT code", "energy_above_hull_meV_per_atom": 24, "magnetic_order": "ferromagnetic", "kind_of_order_is_decided_in_this_method": false}, "notes_on_the_results": {"notes": ["The remaining notes are on the crystal's structure and ground state.", "Another structure of this formula, one built by analogy with a form of Sr₃WO₆, in space group P1, lies 24 meV per atom below the crystal.", "The magnetic order is undecided, since the lowest states are too close to rank with confidence."]}, "run_times": {"this_property": ["Our DFT code, r²SCAN single point with Bader charges (20 atoms, 384 k-points, spin-polarised): 2.8 min on 16 vCPUs (Intel Xeon)."]}}